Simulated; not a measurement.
{"material": "amorphous Zr₅₈Ta₃₀Si₁₂ oxide", "nominal_atomic_percent": {"O": 68.25, "Si": 3.81, "Ta": 9.52, "Zr": 18.41}, "how_its_cells_were_made": "The learned potential PET-MAD-S 1.6 cooled 6 melts of about 104 atoms (starting temperature 4000 to 4500 K) at 88 to 99 K/ps, with its pressure corrected to DFT's, to 45% of their starting temperature, and then to 300 K in a few ps. VASP, in r²SCAN+rVV10 without spin, then relaxed each glass's atoms and volume at 0 K. Springs kept the hot anions from pairing. So fast a quench leaves more disorder than a real glass has, and the composition may really crystallise or unmix.", "cell": "Number 5 of 6. One cell's values scatter about the glass's.", "atoms_in_the_cell": {"O": 71, "Si": 4, "Ta": 10, "Zr": 19}, "structure": {"method": "A learned potential's quench, last relaxed in r²SCAN+rVV10 by our DFT code.", "cubic_cell_side_angstrom": 10.884, "positions_angstrom": {"O": [[2.33, 1.82, 0.88], [8.86, 3.42, 1.33], [0.75, 9.6, 10.85], [10.35, 7.4, 9.99], [1.28, 3.47, 5.26], [3.54, 3.54, 9.92], [6.9, 9.33, 4.42], [7.38, 1.75, 2.53], [9.66, 3.97, 4.58], [7.03, 0.37, 8.33], [10.41, 8.18, 1.82], [8.36, 5.71, 10.61], [0.55, 1.02, 9.34], [10.79, 5.46, 6.88], [3.86, 4.53, 7.54], [8.38, 6.41, 7.62], [1.94, 7.94, 3.64], [8.56, 2.58, 8.47], [0.46, 3.28, 0.09], [6.13, 5.58, 8.31], [7.77, 8.83, 6.98], [1.79, 4.79, 2.64], [2.31, 6.08, 5.59], [0.88, 5.69, 0.49], [9.52, 10.03, 8.71], [5.5, 2.69, 7.54], [2.87, 10.44, 3.3], [7.75, 8.27, 9.51], [9.68, 5.86, 1.89], [5.04, 5.97, 3.14], [7.33, 2.38, 4.83], [7.64, 4.13, 6.71], [2.49, 6.02, 9.35], [6.45, 4.13, 1.89], [3.94, 3.55, 2.25], [8.14, 1.17, 10.72], [0.05, 10.8, 2.12], [5.72, 0.65, 5.68], [10.0, 4.48, 9.28], [4.15, 7.08, 7.45], [8.97, 9.6, 0.53], [10.69, 9.81, 4.72], [5.28, 0.29, 3.26], [6.27, 10.03, 10.72], [5.35, 1.69, 0.77], [5.05, 9.35, 8.22], [5.18, 7.37, 9.84], [3.14, 1.51, 6.56], [1.49, 7.77, 7.68], [4.79, 8.19, 1.34], [3.15, 1.9, 3.94], [8.35, 7.48, 4.61], [2.87, 9.07, 9.59], [7.32, 5.29, 4.31], [6.08, 6.84, 5.89], [1.68, 3.35, 8.03], [4.65, 3.98, 4.96], [4.24, 5.38, 0.67], [10.26, 2.24, 6.58], [2.23, 7.69, 1.26], [3.53, 10.28, 0.9], [7.23, 7.44, 2.2], [10.08, 8.08, 6.32], [10.79, 6.54, 4.38], [2.88, 9.48, 6.03], [4.67, 8.37, 3.89], [8.23, 0.25, 5.82], [10.63, 1.62, 4.04], [3.48, 0.95, 9.16], [6.64, 3.69, 10.12], [8.74, 10.58, 3.48]], "Si": [[5.0, 4.84, 2.0], [10.48, 9.64, 1.1], [10.33, 0.09, 3.62], [10.71, 2.81, 5.16]], "Ta": [[7.01, 2.45, 0.63], [6.98, 0.55, 4.08], [4.74, 9.07, 10.61], [6.39, 7.31, 3.93], [3.34, 8.69, 7.68], [8.69, 9.29, 5.35], [3.38, 8.76, 2.59], [3.62, 2.51, 8.06], [7.94, 10.43, 9.7], [9.99, 4.64, 0.37]], "Zr": [[1.42, 7.51, 10.31], [3.83, 0.32, 5.1], [7.33, 1.82, 6.95], [1.83, 5.37, 7.39], [7.96, 4.55, 8.77], [4.46, 5.39, 9.49], [2.03, 0.34, 10.37], [3.86, 1.23, 2.1], [9.49, 8.07, 8.29], [9.19, 5.84, 5.66], [0.75, 6.56, 2.51], [7.97, 3.65, 3.36], [8.6, 7.44, 0.79], [1.1, 7.78, 5.49], [2.87, 3.92, 4.19], [2.32, 3.93, 0.65], [6.33, 7.66, 7.89], [5.74, 4.8, 6.3], [10.68, 2.62, 8.53]]}}, "density": {"method": "The volume that VASP's r²SCAN+rVV10 gave after the learned potential's quench.", "known_error": "It was 4% from the measured density (root mean square) in 45 oxide glasses and dense films.", "g_per_cm3": 6.17}, "thermal_conductivity": {"method": "Calculated by the harmonic theory of Allen and Feldman, in r²SCAN+rVV10 without spin, by our plane-wave PAW DFT code. That relaxed the cell's atoms again at its volume, to 0.003 eV/Å, and found its force constants by perturbation theory, at 500 eV and Γ. They were interpolated to 4×4×4 wavevectors, with the long-ranged forces of the Born charges. A mode's diffusivity sums its couplings to the others by the heat flux, and we gave that sum's delta function a Gaussian's standard deviation of 1.1 meV, which is four spacings of the lower half of the modes. The modes have Bose–Einstein statistics, and the structure is frozen at every temperature. Anharmonicity, the long free paths of sound waves, any electrons' heat and a film's interfaces are left out.", "known_error": "It usually reads low, and it failed its check on films. For about 55 bulk oxide glasses at room temperature, it gave a median 0.8 of the measured value, and 0.65 to 1.1 for eight in ten. About a quarter of those were measured as diffusivities, which we multiplied by our own heat capacities. For 19 oxide and nitride films the median was 0.8 too, but that range was 0.5 to 1.6, and it predicted the changes between one laboratory's films no better than assuming none. In–Zn and In–Ga–Zn oxides read 0.45 to 0.75, and no oxide of Hf or Zr could be checked. Other temperatures are nearly unchecked, and the cold values can be much lower still, as Si₃N₄'s was at 100 K.", "cautions": ["Some of these results are doubtful; see the notes after them."], "at_300_k_w_per_m_k": 0.897, "along_x_y_and_z_at_300_k_w_per_m_k": [0.865, 0.867, 0.959], "by_temperature_w_per_m_k": {"100 K": 0.427, "150 K": 0.603, "200 K": 0.734, "250 K": 0.829, "300 K": 0.897, "400 K": 0.983, "500 K": 1.03, "600 K": 1.06}, "notes_on_the_results": {"cautions": ["In this cell, some interpolated modes away from Γ are imaginary, and are left out."]}}, "dielectric_response": {"method": "Perturbation theory in r²SCAN+rVV10 by our DFT code, on a shifted 2×2×2 mesh, with the ions' part from the harmonic modes at Γ. One soft mode can dominate that part in a cell.", "known_error": "These weren't themselves checked against measurements. In 356 oxide cells both constants were a median 2% above those of a method in VASP, whose static constant erred by about 25% against measured oxides. That one was 1.6 to 1.8 times too high for five of nine films with much La or Zr, and only 0.4 to 0.6 of the four highest measured constants, those of Nb₂O₅, SrTa₂O₆, LaLuO₃ and a bismuth borate.", "electronic_dielectric_constant": 4.44, "static_dielectric_constant": 26.3, "mean_born_charges_e": {"O": -2.43, "Si": 3.63, "Ta": 5.91, "Zr": 5.22}}, "run_times": ["r²SCAN+rVV10 relaxation, perturbation theory with a field and Allen–Feldman sums in our DFT code (104 atoms): 532 s on 16 vCPUs (AMD EPYC)."]}